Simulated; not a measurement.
{"series": "A molecule parts over two of the surface's atoms (the etchant: HF; the proton's relay: none; the cation's halogens: F; the atoms to which its halves are drawn: a cation and N)", "what_changes": "the surface and its site", "about": "These values are gathered from the members' own records, and the series may have further members that aren't given here. A pair of members is compared in the methods that have both. The methods disagree on it if two put it in opposite orders, each by more than any stated margin, and it's otherwise too close to tell if one is within that margin. Signs are counted likewise. A percentage is null where the mean size is within the margin. Agreement between methods doesn't show that they're right.", "quantities": [{"quantity": "the barrier from the lowest earlier minimum on the surface to the saddle, in eV", "methods_and_checks": ["Plane-wave PAW DFT on slabs in VASP 6.6.1, with no zero-point terms. A learned potential proposed the structures, r²SCAN+rVV10 converged them, and any other method is a single point on those. This sort of step hasn't been checked against measurements. Where 17 saddles from the same search were set against experiments, mostly for small molecules on silicon and metals, r²SCAN+rVV10's energy from the gas was off by 0.38 eV on average (70% of their mean size), and too low in 16. These checks, and any counts of repeated searches, are from calculations in our DFT code, another code. The quickest 26 of 28 steps that were searched afresh in both codes had the same sort of outcome, though in one a search found only a part of the path. Their r²SCAN+rVV10 barriers and other energies differed by a mean 0.018 eV (under 2%), and by at most 0.05 eV but for two reaction energies (0.13 and 0.28 eV), whose searches probably found different products. The other 2 weren't compared. RPBE has no dispersion term, so can put a state that dispersion binds, as it does a large adsorbed molecule, far too high. The methods' agreement is therefore also counted without it."], "members": [{"member": "AlN(0001), with three F for every four top Al atoms; site 2, Al and N", "note": "Its own record lists a doubt. Its path starts after some of the surface's atoms have changed their bonds, whose barrier wasn't calculated.", "r²SCAN+rVV10": 1.21, "HSE06-D3(BJ)": 1.29, "rev-vdW-DF2": 1.15, "RPBE": 1.34}, {"member": "AlN(10-10), with one F on each top Al and one H on each top N; site 1, Al and N", "note": "Its own record lists a doubt. Its path starts after some of the surface's atoms have changed their bonds, whose barrier wasn't calculated.", "r²SCAN+rVV10": 1.59, "HSE06-D3(BJ)": 1.74, "rev-vdW-DF2": 1.64, "RPBE": 1.96}, {"member": "GaN(10-10), with one F on each top Ga and one H on each top N; site 1, Ga and N", "note": "Its own record lists a doubt. Its path starts after some of the surface's atoms have changed their bonds, whose barrier wasn't calculated.", "r²SCAN+rVV10": 1.72, "HSE06-D3(BJ)": 1.95, "rev-vdW-DF2": 1.83, "RPBE": 2.13}], "agreement": {"margin": 0.03, "all methods but RPBE": {"on_each_member's_sign": {"agree": 3, "disagree": 0}, "on_each_pair's_order": {"agree": 3, "disagree": 0}}, "all methods": {"on_each_member's_sign": {"agree": 3, "disagree": 0}, "on_each_pair's_order": {"agree": 3, "disagree": 0}}, "HSE06-D3(BJ) against r²SCAN+rVV10": {"on_each_member's_sign": {"agree": 3, "disagree": 0}, "on_each_pair's_order": {"agree": 3, "disagree": 0}, "mean_difference": 0.153, "mean_absolute_difference_as_percent_of_the_mean_size": 10.2, "mean_absolute_difference_in_changes_between_members_as_percent_of_their_mean_size": 29.4}, "rev-vdW-DF2 against r²SCAN+rVV10": {"on_each_member's_sign": {"agree": 3, "disagree": 0}, "on_each_pair's_order": {"agree": 3, "disagree": 0}, "mean_difference": 0.0333, "mean_absolute_difference_as_percent_of_the_mean_size": 4.9, "mean_absolute_difference_in_changes_between_members_as_percent_of_their_mean_size": 33.3}, "RPBE against r²SCAN+rVV10": {"on_each_member's_sign": {"agree": 3, "disagree": 0}, "on_each_pair's_order": {"agree": 3, "disagree": 0}, "mean_difference": 0.303, "mean_absolute_difference_as_percent_of_the_mean_size": 20.1, "mean_absolute_difference_in_changes_between_members_as_percent_of_their_mean_size": 54.9}}}, {"quantity": "the largest rise on the whole way from the reactants to the products, any desorption included, in eV", "methods_and_checks": ["Plane-wave PAW DFT on slabs in VASP 6.6.1, with no zero-point terms. A learned potential proposed the structures, r²SCAN+rVV10 converged them, and any other method is a single point on those. This sort of step hasn't been checked against measurements. Where 17 saddles from the same search were set against experiments, mostly for small molecules on silicon and metals, r²SCAN+rVV10's energy from the gas was off by 0.38 eV on average (70% of their mean size), and too low in 16. These checks, and any counts of repeated searches, are from calculations in our DFT code, another code. The quickest 26 of 28 steps that were searched afresh in both codes had the same sort of outcome, though in one a search found only a part of the path. Their r²SCAN+rVV10 barriers and other energies differed by a mean 0.018 eV (under 2%), and by at most 0.05 eV but for two reaction energies (0.13 and 0.28 eV), whose searches probably found different products. The other 2 weren't compared. RPBE has no dispersion term, so can put a state that dispersion binds, as it does a large adsorbed molecule, far too high. The methods' agreement is therefore also counted without it."], "members": [{"member": "AlN(0001), with three F for every four top Al atoms; site 2, Al and N", "note": "Its own record lists a doubt. Its path starts after some of the surface's atoms have changed their bonds, whose barrier wasn't calculated.", "r²SCAN+rVV10": 1.21, "HSE06-D3(BJ)": 1.29, "rev-vdW-DF2": 1.15, "RPBE": 1.34}, {"member": "AlN(10-10), with one F on each top Al and one H on each top N; site 1, Al and N", "note": "Its own record lists a doubt. Its path starts after some of the surface's atoms have changed their bonds, whose barrier wasn't calculated.", "r²SCAN+rVV10": 1.59, "HSE06-D3(BJ)": 1.74, "rev-vdW-DF2": 1.64, "RPBE": 1.96}, {"member": "GaN(10-10), with one F on each top Ga and one H on each top N; site 1, Ga and N", "note": "Its own record lists a doubt. Its path starts after some of the surface's atoms have changed their bonds, whose barrier wasn't calculated.", "r²SCAN+rVV10": 1.72, "HSE06-D3(BJ)": 1.95, "rev-vdW-DF2": 1.83, "RPBE": 2.13}], "agreement": {"margin": 0.03, "all methods but RPBE": {"on_each_member's_sign": {"agree": 3, "disagree": 0}, "on_each_pair's_order": {"agree": 3, "disagree": 0}}, "all methods": {"on_each_member's_sign": {"agree": 3, "disagree": 0}, "on_each_pair's_order": {"agree": 3, "disagree": 0}}, "HSE06-D3(BJ) against r²SCAN+rVV10": {"on_each_member's_sign": {"agree": 3, "disagree": 0}, "on_each_pair's_order": {"agree": 3, "disagree": 0}, "mean_difference": 0.153, "mean_absolute_difference_as_percent_of_the_mean_size": 10.2, "mean_absolute_difference_in_changes_between_members_as_percent_of_their_mean_size": 29.4}, "rev-vdW-DF2 against r²SCAN+rVV10": {"on_each_member's_sign": {"agree": 3, "disagree": 0}, "on_each_pair's_order": {"agree": 3, "disagree": 0}, "mean_difference": 0.0333, "mean_absolute_difference_as_percent_of_the_mean_size": 4.9, "mean_absolute_difference_in_changes_between_members_as_percent_of_their_mean_size": 33.3}, "RPBE against r²SCAN+rVV10": {"on_each_member's_sign": {"agree": 3, "disagree": 0}, "on_each_pair's_order": {"agree": 3, "disagree": 0}, "mean_difference": 0.303, "mean_absolute_difference_as_percent_of_the_mean_size": 20.1, "mean_absolute_difference_in_changes_between_members_as_percent_of_their_mean_size": 54.9}}}, {"quantity": "the saddle's energy from the gas, in eV", "methods_and_checks": ["Plane-wave PAW DFT on slabs in VASP 6.6.1, with no zero-point terms. A learned potential proposed the structures, r²SCAN+rVV10 converged them, and any other method is a single point on those. This sort of step hasn't been checked against measurements. Where 17 saddles from the same search were set against experiments, mostly for small molecules on silicon and metals, r²SCAN+rVV10's energy from the gas was off by 0.38 eV on average (70% of their mean size), and too low in 16. These checks, and any counts of repeated searches, are from calculations in our DFT code, another code. The quickest 26 of 28 steps that were searched afresh in both codes had the same sort of outcome, though in one a search found only a part of the path. Their r²SCAN+rVV10 barriers and other energies differed by a mean 0.018 eV (under 2%), and by at most 0.05 eV but for two reaction energies (0.13 and 0.28 eV), whose searches probably found different products. The other 2 weren't compared. RPBE has no dispersion term, so can put a state that dispersion binds, as it does a large adsorbed molecule, far too high. The methods' agreement is therefore also counted without it."], "members": [{"member": "AlN(0001), with three F for every four top Al atoms; site 2, Al and N", "note": "Its own record lists a doubt. Its path starts after some of the surface's atoms have changed their bonds, whose barrier wasn't calculated.", "r²SCAN+rVV10": -0.35, "HSE06-D3(BJ)": -0.1, "rev-vdW-DF2": -0.15, "RPBE": 0.5}, {"member": "AlN(10-10), with one F on each top Al and one H on each top N; site 1, Al and N", "note": "Its own record lists a doubt. Its path starts after some of the surface's atoms have changed their bonds, whose barrier wasn't calculated.", "r²SCAN+rVV10": 1.02, "HSE06-D3(BJ)": 1.26, "rev-vdW-DF2": 1.18, "RPBE": 1.81}, {"member": "GaN(10-10), with one F on each top Ga and one H on each top N; site 1, Ga and N", "note": "Its own record lists a doubt. Its path starts after some of the surface's atoms have changed their bonds, whose barrier wasn't calculated.", "r²SCAN+rVV10": 1.09, "HSE06-D3(BJ)": 1.41, "rev-vdW-DF2": 1.31, "RPBE": 1.93}], "agreement": {"margin": 0.03, "all methods but RPBE": {"on_each_member's_sign": {"agree": 3, "disagree": 0}, "on_each_pair's_order": {"agree": 3, "disagree": 0}}, "all methods": {"on_each_member's_sign": {"agree": 2, "disagree": 1}, "on_each_pair's_order": {"agree": 3, "disagree": 0}}, "HSE06-D3(BJ) against r²SCAN+rVV10": {"on_each_member's_sign": {"agree": 3, "disagree": 0}, "on_each_pair's_order": {"agree": 3, "disagree": 0}, "mean_difference": 0.27, "mean_absolute_difference_as_percent_of_the_mean_size": 32.9, "mean_absolute_difference_in_changes_between_members_as_percent_of_their_mean_size": 5.6}, "rev-vdW-DF2 against r²SCAN+rVV10": {"on_each_member's_sign": {"agree": 3, "disagree": 0}, "on_each_pair's_order": {"agree": 3, "disagree": 0}, "mean_difference": 0.193, "mean_absolute_difference_as_percent_of_the_mean_size": 23.6, "mean_absolute_difference_in_changes_between_members_as_percent_of_their_mean_size": 4.2}, "RPBE against r²SCAN+rVV10": {"on_each_member's_sign": {"agree": 2, "disagree": 1}, "on_each_pair's_order": {"agree": 3, "disagree": 0}, "mean_difference": 0.827, "mean_absolute_difference_as_percent_of_the_mean_size": 100.8, "mean_absolute_difference_in_changes_between_members_as_percent_of_their_mean_size": 4.2}}}, {"quantity": "the adsorption energy, in eV", "methods_and_checks": ["Plane-wave PAW DFT on slabs in VASP 6.6.1, with no zero-point terms. A learned potential proposed the structures, r²SCAN+rVV10 converged them, and any other method is a single point on those. This sort of step hasn't been checked against measurements. Where 17 saddles from the same search were set against experiments, mostly for small molecules on silicon and metals, r²SCAN+rVV10's energy from the gas was off by 0.38 eV on average (70% of their mean size), and too low in 16. These checks, and any counts of repeated searches, are from calculations in our DFT code, another code. The quickest 26 of 28 steps that were searched afresh in both codes had the same sort of outcome, though in one a search found only a part of the path. Their r²SCAN+rVV10 barriers and other energies differed by a mean 0.018 eV (under 2%), and by at most 0.05 eV but for two reaction energies (0.13 and 0.28 eV), whose searches probably found different products. The other 2 weren't compared. RPBE has no dispersion term, so can put a state that dispersion binds, as it does a large adsorbed molecule, far too high. The methods' agreement is therefore also counted without it."], "members": [{"member": "AlN(0001), with three F for every four top Al atoms; site 2, Al and N", "note": "Its own record lists a doubt. Its path starts after some of the surface's atoms have changed their bonds, whose barrier wasn't calculated.", "r²SCAN+rVV10": -1.56, "HSE06-D3(BJ)": -1.39, "rev-vdW-DF2": -1.3, "RPBE": -0.84}, {"member": "AlN(10-10), with one F on each top Al and one H on each top N; site 1, Al and N", "note": "Its own record lists a doubt. Its path starts after some of the surface's atoms have changed their bonds, whose barrier wasn't calculated.", "r²SCAN+rVV10": -0.57, "HSE06-D3(BJ)": -0.48, "rev-vdW-DF2": -0.46, "RPBE": -0.15}, {"member": "GaN(10-10), with one F on each top Ga and one H on each top N; site 1, Ga and N", "note": "Its own record lists a doubt. Its path starts after some of the surface's atoms have changed their bonds, whose barrier wasn't calculated.", "r²SCAN+rVV10": -0.63, "HSE06-D3(BJ)": -0.54, "rev-vdW-DF2": -0.51, "RPBE": -0.19}], "agreement": {"margin": 0.03, "all methods but RPBE": {"on_each_member's_sign": {"agree": 3, "disagree": 0}, "on_each_pair's_order": {"agree": 3, "disagree": 0}}, "all methods": {"on_each_member's_sign": {"agree": 3, "disagree": 0}, "on_each_pair's_order": {"agree": 3, "disagree": 0}}, "HSE06-D3(BJ) against r²SCAN+rVV10": {"on_each_member's_sign": {"agree": 3, "disagree": 0}, "on_each_pair's_order": {"agree": 3, "disagree": 0}, "mean_difference": 0.117, "mean_absolute_difference_as_percent_of_the_mean_size": 12.7, "mean_absolute_difference_in_changes_between_members_as_percent_of_their_mean_size": 8.1}, "rev-vdW-DF2 against r²SCAN+rVV10": {"on_each_member's_sign": {"agree": 3, "disagree": 0}, "on_each_pair's_order": {"agree": 3, "disagree": 0}, "mean_difference": 0.163, "mean_absolute_difference_as_percent_of_the_mean_size": 17.8, "mean_absolute_difference_in_changes_between_members_as_percent_of_their_mean_size": 15.2}, "RPBE against r²SCAN+rVV10": {"on_each_member's_sign": {"agree": 3, "disagree": 0}, "on_each_pair's_order": {"agree": 3, "disagree": 0}, "mean_difference": 0.527, "mean_absolute_difference_as_percent_of_the_mean_size": 57.2, "mean_absolute_difference_in_changes_between_members_as_percent_of_their_mean_size": 30.3}}}, {"quantity": "the reaction energy, in eV", "methods_and_checks": ["Plane-wave PAW DFT on slabs in VASP 6.6.1, with no zero-point terms. A learned potential proposed the structures, r²SCAN+rVV10 converged them, and any other method is a single point on those. This sort of step hasn't been checked against measurements. Where 17 saddles from the same search were set against experiments, mostly for small molecules on silicon and metals, r²SCAN+rVV10's energy from the gas was off by 0.38 eV on average (70% of their mean size), and too low in 16. These checks, and any counts of repeated searches, are from calculations in our DFT code, another code. The quickest 26 of 28 steps that were searched afresh in both codes had the same sort of outcome, though in one a search found only a part of the path. Their r²SCAN+rVV10 barriers and other energies differed by a mean 0.018 eV (under 2%), and by at most 0.05 eV but for two reaction energies (0.13 and 0.28 eV), whose searches probably found different products. The other 2 weren't compared. RPBE has no dispersion term, so can put a state that dispersion binds, as it does a large adsorbed molecule, far too high. The methods' agreement is therefore also counted without it."], "members": [{"member": "AlN(0001), with three F for every four top Al atoms; site 2, Al and N", "note": "Its own record lists a doubt. Its path starts after some of the surface's atoms have changed their bonds, whose barrier wasn't calculated. Its path ends as *AlF–F + H (on 1 N). It's to the lowest product found, which is at another bond or site than the path. The path's own is -1.14 eV in r²SCAN+rVV10. The lowest product also has Al85–F114 formed, and N79–Al92 parted, which its energy includes.", "r²SCAN+rVV10": -1.56, "HSE06-D3(BJ)": -1.32, "rev-vdW-DF2": -1.22, "RPBE": -0.63}, {"member": "AlN(10-10), with one F on each top Al and one H on each top N; site 1, Al and N", "note": "Its own record lists a doubt. Its path starts after some of the surface's atoms have changed their bonds, whose barrier wasn't calculated. Its path ends as *AlF–F + H (on 1 N).", "r²SCAN+rVV10": -0.03, "HSE06-D3(BJ)": 0.22, "rev-vdW-DF2": 0.17, "RPBE": 0.7}, {"member": "GaN(10-10), with one F on each top Ga and one H on each top N; site 1, Ga and N", "note": "Its own record lists a doubt. Its path starts after some of the surface's atoms have changed their bonds, whose barrier wasn't calculated. Its path ends as *GaF–F + H (on 1 N).", "r²SCAN+rVV10": 0.17, "HSE06-D3(BJ)": 0.42, "rev-vdW-DF2": 0.36, "RPBE": 0.84}], "agreement": {"margin": 0.03, "all methods but RPBE": {"on_each_member's_sign": {"agree": 2, "disagree": 0, "too_close_to_tell": 1}, "on_each_pair's_order": {"agree": 3, "disagree": 0}}, "all methods": {"on_each_member's_sign": {"agree": 2, "disagree": 0, "too_close_to_tell": 1}, "on_each_pair's_order": {"agree": 3, "disagree": 0}}, "HSE06-D3(BJ) against r²SCAN+rVV10": {"on_each_member's_sign": {"agree": 2, "disagree": 0, "too_close_to_tell": 1}, "on_each_pair's_order": {"agree": 3, "disagree": 0}, "mean_difference": 0.247, "mean_absolute_difference_as_percent_of_the_mean_size": 42.0, "mean_absolute_difference_in_changes_between_members_as_percent_of_their_mean_size": 0.6}, "rev-vdW-DF2 against r²SCAN+rVV10": {"on_each_member's_sign": {"agree": 2, "disagree": 0, "too_close_to_tell": 1}, "on_each_pair's_order": {"agree": 3, "disagree": 0}, "mean_difference": 0.243, "mean_absolute_difference_as_percent_of_the_mean_size": 41.5, "mean_absolute_difference_in_changes_between_members_as_percent_of_their_mean_size": 8.7}, "RPBE against r²SCAN+rVV10": {"on_each_member's_sign": {"agree": 2, "disagree": 0, "too_close_to_tell": 1}, "on_each_pair's_order": {"agree": 3, "disagree": 0}, "mean_difference": 0.777, "mean_absolute_difference_as_percent_of_the_mean_size": 132.4, "mean_absolute_difference_in_changes_between_members_as_percent_of_their_mean_size": 15.0}}}]}